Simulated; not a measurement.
{"property": "formation energy and charge levels of a defect in a 2D semiconductor or insulator", "host": "monolayer PtSe₂ (1T)", "formula": "PtSe2", "defect": "the atoms of CN on a site of Se", "symbol": "CN_Se", "series": ["Groups on a site of Se, in monolayer PtSe₂, with what is put in changing", "Monolayers with CN on the site of an anion, with the host changing"], "method": "Plane-wave PAW DFT in our DFT code, on a free-standing monolayer that repeats only in its plane, with no symmetry and no vibrations. r²SCAN+rVV10 made 87 rough relaxations in a cell of 36 sites at one k-point, from different sites, remade bonds, random moves and net spins, and from the lowest neutral shapes among 120 relaxations in a learned potential. The search had no starts from the learned potential PET-MAD. In 3,051 other cases its starts gave a neutral form over 0.1 eV (4% of a typical gap) below the other first starts' in 1.0%, and such a form of another defect in 2.4%. That test covered only neutral states. r²SCAN+rVV10 relaxed the lowest few at each charge in the main cell of 75 sites at Γ, and HSE06, which has no dispersion here, relaxed the lowest few of those, and each charge's shape at the next. r²SCAN+rVV10 also tried HSE06's lowest. rev-vdW-DF2 relaxed only r²SCAN+rVV10's lowest, or failing that HSE06's. Each of these three functionals has its own lattice, which is held. Forces were brought under 0.025 eV/Å. The charges from −2 to +2 were tried. The screened hybrid is a single point on HSE06's structure. It is r²SCAN with a share of exact exchange that follows the sheet's calculated screening, from 6% at short range to 100% at long range. Spin–orbit coupling is only in the values that name it, which are single points with any moment along the normal. Each listed charge's lowest state in the main cell was tested by our DFT code's search for lower electronic states. A charged cell is corrected to a lone defect by our own form of the dielectric-slab correction (after Komsa and others, Phys. Rev. X 4, 031044), with r²SCAN+rVV10's static polarisabilities and the far atoms' potentials.", "lab_check_and_known_error": "This kind missed its lab check for levels, sites and ionisation energies, and passed it for the type of doping. The levels were measured by tunnelling in Mo and W dichalcogenides on substrates, while these sheets are free, and are themselves uncertain by 0.1 to 0.35 eV. With spin–orbit shifts added, HSE06's one-electron levels missed 21 measured depths by 0.30 eV on average (14% of the gap, against a mark of 10%), mostly by being shallower, and ordered 87% of clearly different pairs rightly. Its charge transition levels missed 12 by 0.29 eV (15%), the screened hybrid's by 0.27 (14%), and both ordered only 55% rightly. HSE06 had the measured type of doping in 24 of 26 cases, and the site, shape or spin in 10 of 14, some of them measured on thicker crystals, and two hosts' ionisation energies missed by 3% on average. Before doubtful measurements were set aside those were 25 of 29, 10 of 15 and, for three hosts, 6%. No formation energy was checked against a measurement. In r²SCAN+rVV10, and mostly in Mo and W dichalcogenides, a cell about twice as large moved formation energies and levels by 0.02 eV on average (under 1% of the mean energy or gap), though a shallow carrier's can move by 0.2. In that functional VASP repeated 49 formation energies to 0.02 eV on average (0.7% of their mean size), and 99 levels to under 0.01 eV (0.3% of the gap). In 59 cases from across this kind, a search with three times the starts found an HSE06 state that was over 0.1 eV lower (4% of a typical gap) at 10 of 195 charges, by up to 0.85 eV, though at none in a Mo or W dichalcogenide.", "definitions": "A defect counts as named while its guests stay near their sites and no other atom leaves its own by most of a bond. Other defects of the same atoms, such as swaps, weren't searched in full. Charge transition levels are thermodynamic, between the lowest shapes and spins found at each charge, and include the weakly screened energy of charging a sheet in vacuum. Of the band gaps, only the screened hybrid's and G₀W₀'s have that energy too, so a level just beyond another method's edge (a negative depth) can be inside a free sheet's gap. The screened hybrid's depths can be a few tenths of an eV too large, as its gap is mostly wider than G₀W₀'s and lacks spin–orbit coupling. A substrate or a dielectric would narrow the gap, and make donors and acceptors shallower. A carrier spreads over the cell if its mean weight on the outer half of the atoms is over 60% of that on all. A charge that is only such a carrier isn't counted, and a method that doesn't hold a charge has no value for its levels. A defect that is positive at mid-gap acts as a donor, and one that is negative as an acceptor, while a neutral one may still be a deep trap. There two charges are given where a level lies within 0.1 eV, and a neutral defect's spread carrier counts as given up. The screening length is 2π times the in-plane polarisability. One-electron levels are Kohn–Sham eigenvalues above that method's valence band, aligned by the far atoms with no charge correction. They're among the ten bands on either side of the last filled one, less those that spread over the cell. Without spin or spin–orbit coupling each holds two electrons. HSE06's solid reservoirs have r²SCAN+rVV10's cells, which are scaled to its own minimum unless they hold layers, chains or molecules. In a limit that is rich in one of the host's elements, the monolayer sets the other's, and no further compound is considered. A method in which the monolayer is unstable against its elements has no such limits. Heights count from the bent sheet, and nearest atoms are in Å from the defect's middle, with z along the normal. Moments are Hirshfeld's. A small v is a vacancy.", "notes": ["HSE06 suits metals poorly, so its formation energies that rest on metallic Pt are less sure, though the levels don't rest on that. In HSE06, r²SCAN+rVV10 and rev-vdW-DF2 that metal has a cohesion of about 4.9, 6.1 and 5.9 eV an atom.", "CN_Se(-1) is counted, in r²SCAN+rVV10 and the runs that start from it, with another shape. There: One C lies 0.43 Å inwards and 0.28 Å sideways from a site of Se, with 1 N at 1.21 Å and 2 Pt at 2.13 Å. From it, that site's other neighbours are 1 Pt at 2.63 Å. One N lies 0.27 Å outwards and 0.70 Å sideways from a site of Se, with 1 C at 1.21 Å and 1 Pt at 2.15 Å.", "At the charge +2, r²SCAN+rVV10 didn't hold a further hole at the defect.", "In r²SCAN+rVV10 the level to the charge -2 lies well inside the conduction band, and isn't listed."], "host_values": {"lattice_constants_Å": {"HSE06": [3.692], "r²SCAN+rVV10": [3.684], "rev-vdW-DF2": [3.719]}, "bonds_in_HSE06_Å": {"Pt–Se": [2.5]}, "band_gap_eV": {"HSE06": 1.98, "screened hybrid": 2.47, "r²SCAN+rVV10": 1.57, "rev-vdW-DF2": 1.3, "r²SCAN+rVV10 with spin–orbit coupling": 1.4, "G₀W₀ from r²SCAN, on HSE06's structure": 2.35}, "valence_band_from_the_vacuum_eV": {"HSE06": -6.13, "screened hybrid": -6.44, "r²SCAN+rVV10": -5.95, "rev-vdW-DF2": -5.86, "r²SCAN+rVV10 with spin–orbit coupling": -5.75}, "static_screening_length_in_r²SCAN+rVV10_Å": 45.9, "formation_energy_eV_per_formula_unit": {"HSE06": -1.55, "r²SCAN+rVV10": -1.06, "rev-vdW-DF2": -0.88}}, "formation_energy_when_neutral_eV": {"from graphite, N₂ gas and solid Se (P3_121)": {"HSE06": 3.13, "r²SCAN+rVV10": 2.92, "rev-vdW-DF2": 2.82}, "on the two limits": "They are lower bounds, since a guest's own compounds with the host's elements may form first, which can raise them by several eV.", "Pt-rich, with C from graphite and N from N₂ gas": {"HSE06": 2.36, "r²SCAN+rVV10": 2.38, "rev-vdW-DF2": 2.38}, "Se-rich, with C from graphite and N from N₂ gas": {"HSE06": 3.13, "r²SCAN+rVV10": 2.92, "rev-vdW-DF2": 2.82}}, "charge_with_the_Fermi_level_at_mid_gap": {"HSE06": "0", "screened hybrid": "0", "r²SCAN+rVV10": "0", "rev-vdW-DF2": "0"}, "charges_stable_within_the_gap": {"HSE06": [1, 0, -1], "screened hybrid": [1, 0, -1]}, "charge_transition_levels": [{"transition": "(+1/0)", "from_the_vacuum_eV": {"HSE06": -5.45, "screened hybrid": -5.45, "r²SCAN+rVV10": -5.41, "rev-vdW-DF2": -5.4, "r²SCAN+rVV10 with spin–orbit coupling": -5.4}, "above_the_valence_band_eV": {"HSE06": 0.68, "screened hybrid": 0.99, "r²SCAN+rVV10": 0.54, "rev-vdW-DF2": 0.46, "r²SCAN+rVV10 with spin–orbit coupling": 0.35}, "below_the_conduction_band_eV": {"HSE06": 1.3, "screened hybrid": 1.48, "r²SCAN+rVV10": 1.03, "rev-vdW-DF2": 0.85, "r²SCAN+rVV10 with spin–orbit coupling": 1.05}}, {"transition": "(0/-1)", "caution": "Some of these results are doubtful; see the notes after them.", "from_the_vacuum_eV": {"HSE06": -4.34, "screened hybrid": -4.32, "r²SCAN+rVV10": -4.48, "rev-vdW-DF2": -4.62, "r²SCAN+rVV10 with spin–orbit coupling": -4.48}, "above_the_valence_band_eV": {"HSE06": 1.79, "screened hybrid": 2.12, "r²SCAN+rVV10": 1.47, "rev-vdW-DF2": 1.24, "r²SCAN+rVV10 with spin–orbit coupling": 1.27}, "below_the_conduction_band_eV": {"HSE06": 0.18, "screened hybrid": 0.36, "r²SCAN+rVV10": 0.1, "rev-vdW-DF2": 0.07, "r²SCAN+rVV10 with spin–orbit coupling": 0.12}, "notes_on_the_results": {"caution": ["The defect overlaps its images, so this value depends on the cell's size. In r²SCAN+rVV10 it moves by +0.14 eV from Γ to the zone's boundary. At the charge -1, r²SCAN+rVV10 has another shape or spin than HSE06, and rev-vdW-DF2 starts from that."]}}], "agreement_of_the_methods": "HSE06, r²SCAN+rVV10 and rev-vdW-DF2 agree on the sign of the formation energy from the elements, and span 0.31 eV, or 10% of the largest. HSE06, screened hybrid, r²SCAN+rVV10 and rev-vdW-DF2 agree on its charge at mid-gap. From the vacuum, the 4 functionals' (+1/0) levels span 0.05 eV, or 3% of HSE06's gap. From the vacuum, the 4 functionals' (0/-1) levels span 0.30 eV, or 15% of HSE06's gap.", "states": [{"charge": 1, "method": "HSE06", "net_spin_μB": 0, "structure": "One C lies 0.25 Å inwards and 0.53 Å sideways from a site of Se, with 1 N at 1.18 Å and 1 Pt at 1.95 Å. From it, that site's other neighbours are 2 Pt at 2.67 Å. One N lies 0.18 Å outwards and 0.57 Å sideways from a site of Se, with 1 C at 1.18 Å and 2 Pt at 2.41 Å.", "Bader_charges_e": ["C +0.90", "N -1.34"], "one_electron_levels_in_the_gap_eV": {"HSE06": ["1.63: empty, 53% on Se, 39% on Pt", "1.83: empty, 55% on Se, 39% on Pt"], "r²SCAN+rVV10 with spin–orbit coupling": ["0.98 (×2): empty", "1.17 (×2): empty"]}, "charge_correction_eV": 0.72, "nearest_atoms": ["C -0.47 0.27 1.09", "N 0.47 -0.27 1.52", "Pt -1.91 1.10 0.06", "Pt 0.02 -2.14 0.06", "Pt 1.86 1.05 0.06", "Se -0.01 2.13 -1.25", "Se -1.85 -1.05 -1.25", "Se 1.86 -1.07 -1.27", "Se 1.86 -3.21 1.34", "Se 3.71 0.00 1.34", "Se -3.77 0.02 1.34", "Se -1.90 3.25 1.34", "Se 1.83 3.19 1.36", "Se -1.85 -3.18 1.36"]}, {"charge": 0, "method": "HSE06", "net_spin_μB": 1, "structure": "One C lies 0.08 Å inwards and 0.62 Å sideways from a site of Se, with 1 N at 1.17 Å and 1 Pt at 1.96 Å. From it, that site's other neighbours are 2 Pt at 2.61 and 3.01 Å. One N lies 0.51 Å outwards and 0.65 Å sideways from a site of Se, with 1 C at 1.17 Å and 1 Pt at 2.29 Å.", "largest_moments_μB": ["Pt 0.39", "Se 0.38"], "Bader_charges_e": ["C +0.90", "N -1.33"], "one_electron_levels_in_the_gap_eV": {"HSE06": ["0.51: up, filled, 64% on Se, 34% on Pt", "1.81: down, empty, 54% on Se, 41% on Pt"], "r²SCAN+rVV10 with spin–orbit coupling": ["0.50: filled", "1.18: empty", "1.29: empty"]}, "nearest_atoms": ["C -0.15 -0.48 1.29", "N 0.15 0.48 1.88", "Pt -0.35 -2.06 0.15", "Pt 1.53 1.19 0.20", "Pt -2.26 1.20 -0.05", "Se 1.50 -0.95 -1.15", "Se 1.52 -3.17 1.41", "Se 1.49 3.36 1.40", "Se -0.31 2.19 -1.19", "Se -2.16 -0.98 -1.22", "Se 3.40 0.09 1.44", "Se -2.25 -3.13 1.37", "Se -2.26 3.28 1.27", "Se -4.07 0.14 1.26"], "next_states_found": [{"higher_by_eV": {"HSE06": 0.29}, "net_spin_μB": 1, "structure": "One C lies 0.40 Å inwards and 0.31 Å sideways from a site of Se, with 1 N at 1.20 Å and 2 Pt at 2.14 Å. From it, that site's other neighbours are 1 Pt at 2.65 Å. One N lies 0.30 Å outwards and 0.66 Å sideways from a site of Se, with 1 C at 1.20 Å and 1 Pt at 2.17 Å."}]}, {"charge": -1, "method": "HSE06", "net_spin_μB": 0, "structure": "One C lies 0.06 Å inwards and 0.64 Å sideways from a site of Se, with 1 N at 1.17 Å and 1 Pt at 1.96 Å. From it, that site's other neighbours are 2 Pt at 2.59 and 3.00 Å. One N lies 0.58 Å outwards and 0.70 Å sideways from a site of Se, with 1 C at 1.17 Å and 1 Pt at 2.29 Å. Of the host's atoms, these have drawn apart: Pt–Se from 2.50 to 3.08 Å. The sheet bends by 0.2 Å across the cell.", "Bader_charges_e": ["C +0.90", "N -1.33"], "one_electron_levels_in_the_gap_eV": {"HSE06": ["0.95: filled, 68% on Se, 31% on Pt"], "r²SCAN+rVV10 with spin–orbit coupling": ["0.77 (×2): filled"]}, "charge_correction_eV": 0.75, "nearest_atoms": ["C -0.19 -0.45 1.32", "N 0.19 0.45 1.97", "Pt -0.41 -2.02 0.16", "Pt 1.47 1.21 0.23", "Pt -2.28 1.20 -0.05", "Se 1.44 -0.92 -1.12", "Se 1.47 -3.13 1.44", "Se -0.36 2.20 -1.16", "Se 3.36 0.11 1.47", "Se 1.41 3.39 1.41", "Se -2.20 -0.94 -1.22", "Se -2.33 -3.07 1.36", "Se -2.36 3.29 1.20", "Se -4.15 0.21 1.18"], "next_states_found": [{"higher_by_eV": {"HSE06": 0.12}, "net_spin_μB": 0, "structure": "One C lies 0.41 Å inwards and 0.27 Å sideways from a site of Se, with 1 N at 1.21 Å and 2 Pt at 2.13 Å. From it, that site's other neighbours are 1 Pt at 2.61 Å. One N lies 0.30 Å outwards and 0.70 Å sideways from a site of Se, with 1 C at 1.21 Å and 1 Pt at 2.15 Å."}]}], "lowest_neutral_shapes_of_the_search": [{"method": "r²SCAN+rVV10, roughly, in the small cell", "above_the_lowest_eV": 0.0, "net_spin_μB": 1, "structure": "One C lies 0.13 Å inwards and 0.59 Å sideways from a site of Se, with 1 N at 1.18 Å and 1 Pt at 1.96 Å. From it, that site's other neighbours are 2 Pt at 2.63 and 2.95 Å. One N lies 0.45 Å outwards and 0.63 Å sideways from a site of Se, with 1 C at 1.18 Å and 1 Pt at 2.30 Å."}, {"method": "r²SCAN+rVV10, roughly, in the small cell", "above_the_lowest_eV": 0.12, "net_spin_μB": 1, "structure": "One C lies 0.42 Å inwards and 0.32 Å sideways from a site of Se, with 1 N at 1.21 Å and 2 Pt at 2.13 Å. From it, that site's other neighbours are 1 Pt at 2.66 Å. One N lies 0.27 Å outwards and 0.67 Å sideways from a site of Se, with 1 C at 1.21 Å and 1 Pt at 2.16 Å."}], "run_times": ["r²SCAN+rVV10 single point in our DFT code (36 atoms): 16 s on 4 vCPUs (AMD EPYC).", "r²SCAN+rVV10 rough relaxations of the search, up to eight in turn, in our DFT code, 18 runs (37 atoms): 76 to 1,104 s each on 4 vCPUs (AMD EPYC 9755).", "relaxations with a learned potential, and not DFT (37 atoms): 3 s on one shared H100.", "r²SCAN+rVV10 single point in our DFT code, 5 runs (75 to 76 atoms): 33 to 149 s each on 16 vCPUs (AMD EPYC, AMD EPYC 9755, Intel Xeon 6975P-C).", "r²SCAN+rVV10 relaxation in our DFT code, 10 runs (76 atoms): 111 to 532 s each on 16 vCPUs (AMD EPYC 9755, Intel Xeon 6975P-C, Intel Xeon Platinum 8488C).", "HSE06 single point in our DFT code (75 atoms): 195 s on 16 vCPUs (AMD EPYC).", "HSE06 relaxation in our DFT code, 9 runs (76 atoms): 14 to 28 s each on one H100.", "HSE06 search for a lower electronic state in our DFT code, 3 runs (76 atoms): 34 to 52 s each on one H100.", "r²SCAN+rVV10 search for a lower electronic state in our DFT code, 3 runs (76 atoms): 318 to 574 s each on 16 vCPUs (AMD EPYC 9755).", "screened hybrid single point in our DFT code (75 atoms): 23 s on one H200.", "screened hybrid single point with a search for a lower electronic state in our DFT code, 3 runs (76 atoms): 41 to 81 s each on one H100.", "rev-vdW-DF2 single point in our DFT code (75 atoms): 33 s on 16 vCPUs (AMD EPYC).", "rev-vdW-DF2 relaxation with a search for a lower electronic state in our DFT code, 3 runs (76 atoms): 118 to 218 s each on 16 vCPUs (AMD EPYC 9755, Intel Xeon 6975P-C).", "r²SCAN+rVV10 spin–orbit single point in our DFT code (75 atoms): 12 s on one H100.", "r²SCAN+rVV10 spin–orbit single point with a search for a lower electronic state in our DFT code, 3 runs (76 atoms): 21 to 31 s each on one H100."]}